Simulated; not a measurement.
{"material": "CuAu(101) on ZrSi₂(111) (C49 structure)", "family": "metal films on ceramics with which they would react", "design": {"metal": "CuAu(101)", "substrate": "ZrSi2(111)"}, "interface": "CuAu(101) on ZrSi₂(111) (C49 structure)", "metal_structure": "L1₀", "model": "A clean film on a clean face, at 0 K. It is strained to a common cell with at least six of its atoms to a layer, and never to a smaller one or a multiple of that, even where the two lattices match, so it usually meets the face at many different sites. The work of adhesion is the work to part them, or twice the metal's surface energy if that is less. The contact angle follows from it by the Young–Dupré equation.", "method": "r²SCAN+rVV10 with PAW at 450 eV, in the DFT code. The learned potential PET-MAD searched for the face's reconstruction and the film's placing, and DFT relaxed the lowest that it found, with the ceramic's lower half held and the film's outer layers rigid. There is no dipole correction. Each material's crystal and surface energy, and an insulator's band edges, were calculated once beforehand, and aren't among this design's timed runs.", "check_against_measurements": {"summary": "This method failed its check. On 45 pairs that would react, changes in the work of adhesion were 1.3 J/m² from those of liquid drops, mostly read at second hand, where 0.45 was allowed and predicting none gives 0.94. Under half of the large changes had the right sign. The drops' works were divided by 0.78, for temperature. A real drop lies on the products of its reaction, while this film lies on the unreacted crystal. The angle was not scored, and the height and any barrier are unchecked.", "properties": {}}, "warnings": ["The film is perfectly ordered, and none of its elements is let gather at a face. Its contact angle is only formal."], "caution": "Some of these results are doubtful; see the notes after them.", "work_of_adhesion_J_per_m2": 2.5, "work_to_part_J_per_m2": 2.5, "work_to_part_before_sides_relax_J_per_m2": 3.49, "work_to_part_by_PET_MAD_J_per_m2": 2.05, "given_back_as_sides_relax_J_per_m2": {"film": 0.69, "ceramic": 0.31}, "contact_angle_degrees": 39, "metal_surface_energy_J_per_m2": 1.41, "ceramic_surface_energy_mean_of_both_faces_J_per_m2": 1.85, "first_layer_above_highest_ceramic_atom_angstrom": 1.56, "first_layer_to_nearest_ceramic_atom": {"Au–Si": {"least_angstrom": 2.46, "mean_angstrom": 2.6, "film_atoms": 3, "film_atoms_near_the_least": 2, "near_means_within_angstrom": 0.35}, "Au–Zr": {"least_angstrom": 3.06, "mean_angstrom": 3.41, "film_atoms": 3, "film_atoms_near_the_least": 1, "near_means_within_angstrom": 0.35}, "Cu–Si": {"least_angstrom": 2.3, "mean_angstrom": 2.35, "film_atoms": 3, "film_atoms_near_the_least": 3, "near_means_within_angstrom": 0.35}, "Cu–Zr": {"least_angstrom": 2.89, "mean_angstrom": 2.99, "film_atoms": 3, "film_atoms_near_the_least": 3, "near_means_within_angstrom": 0.35}}, "in_the_top_angstrom_of_a_cell_of_the_bare_face": "3 Si and 1 Zr", "area_angstrom2": 39.0, "film_principal_strains": [0.0551, -0.0443], "angle_as_laid_between_film_shortest_in_plane_bond_and_face_shortest_repeat_degrees": 0.0, "k_mesh": [5, 4, 1], "crystals": ["ZrSi₂ is indexed in Cmcm, with a = 3.685 Å, b = 14.809 Å, c = 3.661 Å, as DFT relaxed it. It started from the Crystallography Open Database's entry 1532424, which PET-MAD relaxed first.", "CuAu is indexed in P4/mmm, with a = 2.845 Å, c = 3.533 Å, as DFT relaxed it. It started from the Crystallography Open Database's entry 9004223, which PET-MAD relaxed first."], "structure_relaxed_by_PET_MAD": {"cell_angstrom": [[0.89, 5.117, 0.0], [-7.63, 0.0, 0.0], [0.0, 0.0, 28.922]], "elements": ["Si", "Zr", "Zr", "Si", "Si", "Si", "Si", "Zr", "Zr", "Si", "Si", "Si", "Si", "Zr", "Zr", "Si", "Si", "Si", "Si", "Zr", "Zr", "Si", "Si", "Si", "Cu", "Cu", "Cu", "Au", "Au", "Au", "Cu", "Cu", "Cu", "Au", "Au", "Au", "Cu", "Cu", "Cu", "Au", "Au", "Au", "Cu", "Cu", "Cu", "Au", "Au", "Au"], "positions_angstrom": [[0.713, 4.547, 5.5], [-0.575, 2.088, 5.911], [-5.278, 0.225, 6.624], [-5.567, 2.897, 6.432], [-2.253, 3.713, 7.407], [-2.726, 1.148, 7.355], [-6.963, 1.892, 8.207], [0.286, 4.578, 8.326], [-4.354, 2.778, 9.08], [-5.502, 0.335, 9.236], [-2.254, 1.098, 9.956], [-1.818, 3.658, 9.958], [-6.163, 4.41, 10.751], [0.272, 1.979, 10.919], [-4.343, 0.152, 11.681], [-4.666, 2.836, 11.779], [-1.376, 3.595, 12.512], [-1.843, 1.032, 12.502], [-6.137, 1.833, 13.441], [-6.435, 4.494, 13.411], [-3.457, 2.667, 14.175], [-4.804, 0.26, 14.589], [-0.723, 3.219, 14.92], [-1.498, 0.797, 14.89], [-1.152, 7.274, 16.74], [-3.624, 9.377, 16.54], [-6.098, 6.252, 15.709], [-1.916, 4.738, 16.634], [-3.816, 6.83, 16.815], [-6.037, 8.664, 16.909], [0.415, 9.512, 19.037], [-2.575, 5.991, 19.0], [-4.872, 7.749, 19.06], [-2.274, 8.552, 18.895], [-5.392, 5.19, 18.876], [0.064, 6.905, 18.963], [-1.395, 7.337, 21.206], [-3.642, 9.043, 21.206], [-6.778, 5.631, 21.206], [-0.95, 9.896, 21.206], [-4.087, 6.484, 21.206], [-6.334, 8.19, 21.206], [-0.161, 8.679, 23.422], [-3.298, 5.268, 23.422], [-5.544, 6.973, 23.422], [-2.853, 7.826, 23.422], [-5.1, 9.532, 23.422], [-0.606, 6.121, 23.422]]}, "structure_relaxed_by_DFT": {"cell_angstrom": [[0.89, 5.117, 0.0], [-7.63, 0.0, 0.0], [0.0, 0.0, 28.922]], "elements": ["Si", "Zr", "Zr", "Si", "Si", "Si", "Si", "Zr", "Zr", "Si", "Si", "Si", "Si", "Zr", "Zr", "Si", "Si", "Si", "Si", "Zr", "Zr", "Si", "Si", "Si", "Cu", "Cu", "Cu", "Au", "Au", "Au", "Cu", "Cu", "Cu", "Au", "Au", "Au", "Cu", "Cu", "Cu", "Au", "Au", "Au", "Cu", "Cu", "Cu", "Au", "Au", "Au"], "positions_angstrom": [[0.713, 4.547, 5.5], [-0.575, 2.088, 5.911], [-5.278, 0.225, 6.624], [-5.567, 2.897, 6.432], [-2.253, 3.713, 7.407], [-2.726, 1.148, 7.355], [-6.963, 1.892, 8.207], [0.286, 4.578, 8.326], [-4.354, 2.778, 9.08], [-5.502, 0.335, 9.236], [-2.254, 1.098, 9.956], [-1.818, 3.658, 9.958], [-6.146, 4.401, 10.765], [0.27, 1.968, 10.903], [-4.342, 0.147, 11.691], [-4.624, 2.84, 11.765], [-1.374, 3.578, 12.529], [-1.836, 1.018, 12.52], [-6.092, 1.8, 13.307], [-6.434, 4.464, 13.462], [-3.477, 2.644, 14.225], [-4.8, 0.252, 14.538], [-0.829, 3.328, 14.96], [-1.412, 0.875, 14.935], [-1.252, 7.419, 16.766], [-3.778, 9.563, 16.507], [-5.982, 6.583, 15.464], [-2.044, 4.899, 16.528], [-3.884, 7.0, 16.888], [-6.143, 8.768, 16.948], [0.331, 9.724, 19.005], [-2.605, 6.188, 19.0], [-4.944, 7.916, 19.083], [-2.358, 8.761, 18.847], [-5.495, 5.359, 18.855], [-0.015, 7.109, 18.958], [-1.507, 7.45, 21.167], [-3.754, 9.156, 21.167], [-6.891, 5.744, 21.167], [-1.063, 10.009, 21.168], [-4.199, 6.597, 21.168], [-6.446, 8.303, 21.168], [-0.273, 8.792, 23.383], [-3.41, 5.381, 23.383], [-5.657, 7.087, 23.383], [-2.965, 7.94, 23.384], [-5.212, 9.645, 23.384], [-0.718, 6.234, 23.384]]}, "notes_on_the_results": {"warnings": ["The first layer has been pulled out of shape. For 1 of its 3 Cu, the nearest atom of the film's other layers is 3.64 Å away, against 2.65 Å as it was laid. Parting the film just behind that layer wasn't calculated.", "Relaxed from where they part, the two sides would give 2.65 J/m². The work to part is less, since a side lies lower when it's relaxed as it was first made.", "By PET-MAD's energies of known phases, these two would react, by 0.04 eV an atom. This is their contact before any new phase has grown."]}, "run_times": ["search of a film's placings with PET-MAD (48 atoms): 50 s on 16 vCPUs (AMD EPYC).", "r²SCAN+rVV10 relaxation of a slab, 5 runs (24 to 48 atoms): 55 to 396 s each on 16 vCPUs (AMD EPYC, Intel Xeon)."]}